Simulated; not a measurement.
{"formula": "CaSnO3", "space_group": "Pnma", "property": "point defect", "of": {"defect": "interstitial Ca"}, "method": {"name": "r²SCAN supercell at one k-point, searched from several starting structures in PBEsol, corrected for its size, and set against HSE06's band edges", "program": "VASP 6.6.1, with our DFT code for the band edges and the permittivity, and pydefect 0.10.1 for the correction", "known_error": "This sort of defect wasn't checked systematically, but donors' levels deeper than 0.1 eV were 0.4 eV from measured ones on average, and anion vacancies' 0.6 eV; formation energies were 0.5 eV off for Schottky and Frenkel pairs, nearly all in halides, and a like calculation of neutral oxygen vacancies was 0.8 eV off."}, "notes": ["Charges from +2 to 0 were calculated, in a supercell of 80 atoms whose images lie 11.0 Å apart. There, at one mean-value k-point, away from Γ, VASP relaxed six defect structures with PBEsol, and then, with r²SCAN, the best at each charge that the defect held. A relaxation stops, often at its first step in the second functional, once it is predicted to gain under 4 meV more in the first or 8 meV in the second, and that gain is counted. One that runs out of steps may have up to 50 meV left. The size correction (after Kumagai and Oba) uses a static permittivity of 14 to 21 by axis.", "Only its likeliest places were calculated, so a lower one may have been missed. Only the nearest neighbours are listed, so longer bonds may be left out. HSE06 often makes so wide a gap too narrow, by a few tenths of an eV or, in the widest, by over 2 eV, so levels may lie further from one edge or both than is given, and one just inside the true gap may be missed. The edges' error also passes into the formation energies of charged states, and of those with a shallow or localised carrier.", "The remaining notes are on the crystal's structure and ground state.", "The gap in r²SCAN is typically 20 to 30% too narrow, by our tests."], "caution": "Some of these results are doubtful; see the notes after them.", "values": {"host_band_gap_eV": 4.19, "stable_charges": [2, 1], "further_charges_may_be_stable": true, "transition_levels": [{"charges": "+2/+1", "above_valence_band_eV": null, "below_conduction_band_eV": null}], "formation_energy_with_fermi_level_at_valence_band_top_eV": {"+2": -1.02, "+1": null}, "formation_energy_with_fermi_level_in_mid_gap_eV": 3.16, "growth_for_these_energies": {"favours_the_defect": "most", "chemical_potentials_from_elements_at_0_K_eV": {"Ca": -3.68}, "in_equilibrium_with": ["elemental Sn", "solid Ca₂SnO₄ from the Materials Project"]}, "opposite_growth": {"chemical_potentials_from_elements_at_0_K_eV": {"Ca": -5.79}, "in_equilibrium_with": ["O₂ gas at 1000 K and 1 bar", "solid SnO₂ from the Materials Project"], "adds_to_formation_energy_eV": 2.11}, "unpaired_electrons": {"+2": 0, "+1": 1}}, "structure": {"cell": {"a": 5.684, "b": 7.894, "c": 5.513}, "sites": [["Ca", "4c", 0.0533, 0.25, 0.4859], ["Sn", "4a", 0, 0, 0], ["O", "4c", 0.4614, 0.25, 0.6036], ["O", "8d", 0.2013, 0.5543, 0.6979]], "relaxed_in": "r²SCAN", "starting_structure": "a measured one from the Crystallography Open Database"}, "ground_state": {"method": "r²SCAN", "program": "our DFT code", "energy_above_hull_meV_per_atom": 0, "magnetic_order": "none"}, "notes_on_the_results": {"notes": ["Aligned by the mean electrostatic potential, HSE06's valence-band top lies 0.80 eV below r²SCAN's, and its conduction-band bottom 0.11 eV above r²SCAN's, whose gap is 3.27 eV with the supercell's settings. These values leave out spin–orbit coupling, which hardly changes the ground state's gap. Unless it is said below, a deep level stays put while those edges move, so its depth changes by that edge's shift.", "It isn't known whether the defect can turn negative.", "At a charge of +2, it has 6 O at 2.11 to 2.46 Å and 1 Ca at 2.44 Å, and one Ca atom has moved 1.0 Å away from it. At a charge of +1 the defect has the localised electron. 32% of its orbital is on one Sn, with 20% in all on three O nearby. The Sn's 6 bonds to O, of 2.01 to 2.17 Å, lengthen by between 0.02 and 0.27 Å.", "From its element at 0 K, whatever else that would form, it costs 3.68 eV less.", "These further numbers aren't settled. The distortion that traps the electron costs 1.42 eV, so that its light would peak at 2.67 eV.", "At a charge of +1 the electron is loosely trapped. In our tests such ones came out up to 1.1 eV deeper than in HSE06, so that charge's energy and levels aren't settled. Whether a charge more negative than +1 is stable isn't known, since that turns on an energy that this method can't give.", "These numbers aren't settled, and are only for information. With the Fermi level at the valence-band top, the formation energy came out at 3.07 eV at a charge of +1 and 7.23 eV or less at 0. A bound isn't a run's energy, but that of the next charge with a weakly bound carrier added. A localised carrier's energy is from an orbital of the distorted cell without it, and moves with its band edge from r²SCAN to HSE06. Counted from the valence-band top, the runs put the level (+2/+1) at 4.09 eV.", "O₂ is taken as no richer than at 1000 K and 1 bar, and all else is at 0 K. With the Fermi level less than 0.51 eV above the valence-band top its energy is below zero, so it would form until it had pushed the Fermi level back."]}, "run_times": {"this_property": ["Our DFT code, r²SCAN single point (20 atoms, 36 k-points): 11 s on 4 vCPUs (AMD EPYC).", "Our DFT code, HSE06 single point with band energies (20 atoms, 24 k-points, bands at 3 k-points): 56 s on 16 vCPUs (AMD EPYC).", "Our DFT code, r²SCAN single point with band energies (20 atoms, 90 k-points, bands at 4 k-points): 15 s on 4 vCPUs (AMD EPYC).", "Our DFT code, r²SCAN DFPT Γ-point phonons, permittivity and Born charges with their ground state (20 atoms, 36 k-points, further k-points of its own for the field's response): 36 s on 16 vCPUs (AMD EPYC).", "pydefect, finite-size charge corrections, 9 runs: 2 to 3 s each on 4 vCPUs, summing to 21 s.", "Its runs, timed or not, include those on the perfect crystal, and any on an element, but not those behind its hull of competing phases."]}}